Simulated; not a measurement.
{"formula": "Ba4Pd3", "space_group": "R-3m", "property": "orbital make-up of the electronic states", "method": {"name": "r²SCAN, with Löwdin's projections of the states", "program": "our DFT code", "known_error": "In our tests on 61 crystals, our DFT code and VASP agreed within 0.05 eV on a centre and 1 point on a share nine times in ten, but another choice of orbitals often changes a share by 10 to 60% of itself, and typically moves a centre by 0.1 eV, or by 0.3 for an early metal's d and 0.7 for a metal's p."}, "notes": ["Our DFT code projects the states on free atoms' orbitals, made orthogonal by Löwdin's method, and our own script averages over energy, so counts and shares are approximate.", "A shell's centre is the mean energy of the middle 80% of its filled states, over all its element's atoms, and its marks are the means around their 10% and 90% points. Its count includes its share of the bonds, so a formally empty shell has one too.", "Energies are from the Fermi level, and states are counted down to −12 eV, or −17 for Ba 5p. A shell may have gaps between its marks, so its centre is a mean and needn't be a level. Weight in a distant band can pull a mark far out, and the centre too.", "Densities of states are of both spins, and are converged to about 5%, except beside narrow peaks and in dips. Those at the Fermi level are averaged over about 0.1 eV, so beside a steep edge they take in its tail.", "The rest of the states lies in shells that aren't named, such as most elements' outer s, or in no orbital, as between the atoms. Most metals' empty p shells aren't projected on, so their neighbours' counts and shares take in part of that weight.", "The empty d shell of Ba is projected on for the shares, and not for the counts.", "The d shell of Ba is wide enough to take in part of the neighbours' states, so its weight at the Fermi level can be too high.", "These states are calculated without spin–orbit coupling, which would split Ba 5p.", "The remaining notes are on the crystal's structure and ground state.", "Another structure of this formula, one from OQMD in space group I-43d, lies 22 meV per atom below the crystal."], "structure": {"cell": {"a": 5.454, "c": 27.083}, "sites": [["Ba", "6c", 0, 0, 0.1228], ["Ba", "6c", 0, 0, 0.3727], ["Pd", "3a", 0, 0, 0], ["Pd", "6c", 0, 0, 0.2477]], "relaxed_in": "r²SCAN", "starting_structure": "a calculated one from the Alexandria database"}, "values": {"filled_shells": {"Ba 5p": {"electrons_per_atom": 6.0, "centre_eV": -14.08, "lower_mark_eV": -14.5, "upper_mark_eV": -13.6}, "Pd 4d": {"electrons_per_atom": 9.7, "centre_eV": -2.55, "lower_mark_eV": -2.9, "upper_mark_eV": -2.2}}, "states_at_the_fermi_level_per_eV_per_atom": 0.41, "mean_states_per_eV_per_atom_in_ranges_from_the_fermi_level": {"−1.5 to 0 eV": 0.48, "−0.3 to 0 eV": 0.58, "0 to 0.3 eV": 0.35, "0 to 1.5 eV": 0.77}, "shares_at_the_fermi_level_percent": {"Ba 5d": 70, "Pd 4d": 7, "the rest": 23}, "states_at_the_fermi_level_per_eV_per_atom_of_its_element": {"Ba 5d": 0.5, "Pd 4d": 0.065}}, "ground_state": {"method": "r²SCAN", "program": "our DFT code", "energy_above_hull_meV_per_atom": 41, "magnetic_order": "none"}, "notes_on_the_results": {"notes": ["Within 1.5 eV of the Fermi level the density of states, per eV and atom and averaged over about 0.1 eV, is highest (1.23) at the upper end of that range. Unaveraged, it is under 0.002, as in a gap or a very light band, from about −1.02 to −0.77 eV."]}, "run_times": {"this_property": ["Our DFT code, r²SCAN single point with density of states, 2 runs (7 atoms, 8×8×8 k-mesh, 14×14×14 k-mesh for the density of states): 18 to 36 s each on 16 vCPUs.", "Of these, the runs added for the analysis of the shells (methods run: r²SCAN) used 9.6 vCPU-minutes.", "Of these, the runs added for the analysis of the Fermi level (methods run: r²SCAN) used 4.8 vCPU-minutes.", "A calculation may also rest on runs that weren't added for it."]}}